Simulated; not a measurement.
{"formula": "Sr3Ag4Au2", "space_group": "C2/m", "property": "relaxed structure and formation energy", "method": {"name": "r²SCAN", "program": "dft", "known_error": "On alloys and other crystals with few anions or none in our tests, it missed measured formation enthalpies by 0.05 eV per atom and volumes by 1.5% on average. Its competing phases and elements may have used any of our builds. Put on one zero, their energies agreed within 0.13 meV per atom in nine of ten, but about one magnetic run in fifty ended in another state."}, "notes": ["A learned potential took the relaxation's first steps, and DFT finished it. No distortion of lower symmetry was looked for, except any that an order of spins or orbitals brings, so the crystal may be unstable against one.", "The values with spin–orbit coupling rest on a further run, with no atom moved. All the others leave it out.", "The hull is built from a list of measured and predicted phases of these elements, in the same method. Most of those were relaxed by a learned potential and then loosely by DFT, which in a few left the potential's cell as it was.", "In our tests the cohesive energies of 22 transition metals missed by 0.4 eV per atom on average, and a compound carries its elements' errors in proportion.", "The states at the Fermi level are averaged over about 0.1 eV.", "A label such as Sr1 counts that element's sites, in the structure's order.", "The formation energy is relative to fcc Sr (ferromagnetic in r²SCAN, unlike the real metal; the moments lower that metal by about 8 meV per Sr atom), fcc Ag and fcc Au.", "Our list of phases has no other structure of this formula, so none was compared."], "values": {"formation_energy_eV_per_atom": -0.466, "energy_above_hull_meV_per_atom": 14, "cohesive_energy_eV_per_atom": 3.1, "band_gap_eV": 0.0, "states_at_fermi_level_per_eV_per_atom": 0.34, "unenhanced_sommerfeld_coefficient_mJ_per_K2_per_mol_of_atoms": 0.79, "density_g_per_cm3": 7.71, "volume_Å3_per_atom": 26.04, "magnetic_order": "none", "formation_energy_with_spin_orbit_eV_per_atom": -0.463, "band_gap_with_spin_orbit_eV": 0.0, "states_at_fermi_level_with_spin_orbit_per_eV_per_atom": 0.34, "dimensions_of_bonding": 3, "is_polar": false, "nearest_neighbours_Å": {"Ag–Ag": 2.72, "Ag–Au": 2.75, "Sr–Ag": 3.34, "Sr–Au": 3.35}, "neighbours": {"Sr1": "8 Ag (2 at 3.34, 2 at 3.38 and 4 at 3.41 Å), 4 Au at 3.35 Å and 2 Sr at 3.97 Å", "Sr2": "4 Au (1 at 3.35, 2 at 3.38 and 1 at 3.47 Å), 8 Ag at 3.37 to 3.49 Å and 2 Sr at 3.97 and 4.02 Å", "Ag1": "1 Ag at 2.72 Å, 2 Au at 2.75 Å and 6 Sr at 3.34 to 3.42 Å", "Ag2": "2 Ag at 2.74 Å, 1 Au at 2.76 Å and 6 Sr (1 at 3.38, 4 at 3.41 and 1 at 3.49 Å)", "Au": "3 Ag (2 at 2.75 and 1 at 2.76 Å) and 6 Sr (3 at 3.35, 2 at 3.38 and 1 at 3.47 Å)"}, "lowest_mixture_of_other_formulas": [{"formula": "SrAgAu", "space_group": "Pnma", "share_of_atoms": 0.667, "formation_energy_eV_per_atom": -0.576, "structure_is_by_analogy": true}, {"formula": "SrAg2", "space_group": "Imma", "share_of_atoms": 0.333, "formation_energy_eV_per_atom": -0.287, "structure_is_from": "the Materials Project"}], "energy_above_that_mixture_meV_per_atom": 14}, "structure": {"cell": {"a": 11.5, "b": 4.743, "c": 9.162, "beta": 110.3}, "sites": [["Sr", "2a", 0, 0, 0], ["Sr", "4i", 0.3277, 0, 0.3409], ["Ag", "4i", 0.0446, 0, 0.3804], ["Ag", "4i", 0.2748, 0, 0.9417], ["Au", "4i", 0.3939, 0, 0.7269]], "relaxed_in": "r²SCAN", "before_relaxation": {"source": "a calculated one from the Alexandria database", "space_group": "C2/m", "cell": {"a": 11.624, "b": 4.778, "c": 9.295, "beta": 111.22}, "sites": [["Sr", "2a", 0, 0, 0], ["Sr", "4i", 0.3271, 0, 0.3418], ["Ag", "4i", 0.0416, 0, 0.3782], ["Ag", "4i", 0.274, 0, 0.9399], ["Au", "4i", 0.3942, 0, 0.7274]]}}, "notes_on_the_results": {"notes": ["The relaxed crystal is itself among the listed phases, one from Alexandria.", "No lower state came from starting with parallel spins."]}, "run_times": {"relaxation_and_ground_state": ["The learned potential PET-MAD, first guess at the structure, which DFT may not use (9 atoms): 11 s on 4 vCPUs (AMD EPYC).", "r²SCAN single point, 2 runs (9 atoms): 16 s (48 k-points, spin-polarised) and 16 s (144 k-points, light settings) on 4 vCPUs (AMD EPYC).", "r²SCAN single point, 3 runs (9 atoms): from 6 s (144 k-points, spin-polarised, light settings) to 17 s (480 k-points) on 16 vCPUs (AMD EPYC), summing to 32 s.", "r²SCAN relaxation (9 atoms, 192 k-points, 4 steps): 13 s on 16 vCPUs (AMD EPYC).", "r²SCAN single point with band energies (9 atoms, 240 k-points, bands at 282 k-points): 27 s on 16 vCPUs (AMD EPYC).", "r²SCAN single point with density of states (9 atoms, 100 k-points, 800-point k-mesh for the density of states): 18 s on 16 vCPUs (AMD EPYC).", "r²SCAN+SOC single point with density of states (9 atoms, 100 k-points, 800-point k-mesh for the density of states): 55 s on 16 vCPUs (AMD EPYC).", "Together these used 42 vCPU-minutes."]}}